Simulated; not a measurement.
{"formula": "Fe3Se4", "space_group": "I4_1", "property": "altermagnetism and spin splitting", "method": {"name": "r²SCAN", "program": "dft", "known_error": "Its classing of a given order agreed with a second analysis for all 137 antiferromagnets in our tests, and r²SCAN overstated the largest splitting by 40% in the one metal that we set against photoemission (Yang et al., arXiv:2405.12575)."}, "notes": ["The remaining notes are on the crystal's structure and ground state.", "A non-collinear magnetic order, of which none was calculated, may be lower.", "r²SCAN's large moments can open a gap in a chalcogenide or pnictide of Fe, Co or Ni that is really a metal, as FeSe is, though a real gap may also be over twice as wide.", "r²SCAN can choose the wrong magnetic order, or give one to a crystal that really has none."], "caution": "The crystal's structure or ground state is in some doubt; see the notes after the results.", "structure": {"cell": {"a": 8.859, "c": 9.265}, "sites": [["Fe", "4a", 0, 0, 0], ["Fe", "8b", 0.1253, 0.2467, 0.1483], ["Se", "8b", 0.0031, 0.258, 0.3744], ["Se", "8b", 0.0206, 0.2621, 0.9151]], "relaxed_in": "r²SCAN", "starting_structure": "a calculated one from the Open Quantum Materials Database"}, "values": {"is_altermagnet": true, "largest_spin_moment_within_a_sphere_μB": 3.23, "wave_type": "d", "mean_splitting_in_the_top_1_eV_of_filled_states_eV": 0.06, "mean_splitting_in_the_bottom_1_eV_of_empty_states_eV": 0.03, "largest_splitting_in_those_filled_states_eV": 0.387, "is_clearly_below_other_sorts_of_order": false}, "measured": ["Measured on Fe3Se4 (monoclinic Cr3S4 type, C2/m): ordered moment 2.89 μB (powder, for Fe, 4.2 K, neutron diffraction).", "Measured on Fe3Se4 (monoclinic, pseudo NiAs type, C2/m): ordered moment 2.27 μB (powder, for Fe, 4.2 K, Fe(2) site, 4(i), neutron diffraction).", "Measured on Fe3Se4 (monoclinic Cr3S4 type, C2/m): ordered moment 2.27 μB (powder, for Fe, 4.2 K, neutron diffraction)."], "ground_state": {"method": "r²SCAN", "program": "dft", "energy_above_hull_meV_per_atom": 112, "magnetic_order": "antiferromagnetic"}, "notes_on_the_results": {"notes": ["In the calculated order, spins are opposed in all of the Fe1–Fe2 pairs at 2.67 Å and in all of the Fe2–Fe2 pairs at 2.79 Å. An element's sites are numbered as they come in the structure. The real crystal's pattern can be another.", "It is an altermagnet, of d-wave type. No translation or inversion takes one spin's atoms to the other's, but a fourfold screw rotation does. So the two spins' bands are split, with a sign that changes across two surfaces through Γ. Of the orders that were searched, the best that isn't an altermagnet lies 15 meV per Fe higher. An order that alternates from cell to cell is no altermagnet. For each of the 3 distinct ways to double the cell, the one that is most like this order was also run, with no atom moved from this order's own relaxed structure. The one that alternates across the (101) planes couldn't be compared, since a run failed or didn't keep the moments. So the altermagnet isn't ranked against other sorts of order.", "The splittings leave out spin–orbit coupling, and are between each band and the same band of the other spin at its k-point. A mean splitting is over a mesh of 251 k-points that is skewed to keep off the planes where symmetry allows no splitting. The largest splitting found in the top 1 eV of the filled states is 0.39 eV, between −1.29 and −0.90 eV from the valence top, at the zone-boundary point k = (0.5, 0, 0.5). Bands are paired in order of energy, which understates a splitting where they cross. Here k is in the reciprocal axes of the conventional cell.", "Its class and wave type belong to the distorted crystal, and can be others in space group I2_12_12_1, with which the relaxation began.", "The remaining notes are on the crystal's structure and ground state.", "The crystal's relaxation began in space group I2_12_12_1 with 14 atoms in the primitive cell, and didn't keep that symmetry.", "Another structure of this formula, one built by analogy with a form of Co₃Se₄, in space group Fd-3m, lies 55 meV per atom below the crystal.", "Another structure of this formula, a measured one (COD 1527086) in space group C2/m, lies 16 meV per atom below the crystal."]}, "run_times": {"this_property": ["r²SCAN single point with band energies (14 atoms, 105 k-points, bands at 125 k-points, spin-polarised): 1.9 min on 16 vCPUs (Intel Xeon).", "r²SCAN single point, 4 runs (spin-polarised): from 20 s (14 atoms, 4×4×4 k-mesh) to 54 s (28 atoms, 32 k-points) on 16 vCPUs, summing to 2.7 min.", "Together these used 75 vCPU-minutes."]}}